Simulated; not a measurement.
{"formula": "NaScSi2O6", "space_group": "C2/c", "property": "relaxed structure and formation energy", "method": {"name": "r²SCAN", "program": "dft", "known_error": "On oxides and halides in our tests, it missed measured formation enthalpies by 0.07 eV per atom and volumes by 1% on average. Its competing phases and elements may have used any of our builds. Put on one zero, their energies agreed within 0.13 meV per atom in nine of ten, but about one magnetic run in fifty ended in another state."}, "notes": ["A learned potential took the relaxation's first steps, and DFT finished it. No distortion of lower symmetry was looked for, except any that an order of spins or orbitals brings, so the crystal may be unstable against one.", "The hull is built from a list of measured and predicted phases of these elements, in the same method. Most of those were relaxed by a learned potential and then loosely by DFT, which in a few left the potential's cell as it was.", "In our tests the cohesive energies of 22 transition metals missed by 0.4 eV per atom on average, and a compound carries its elements' errors in proportion.", "A label such as O1 counts that element's sites, in the structure's order.", "The formation energy is relative to bcc Na, hcp Sc (ferromagnetic in r²SCAN, unlike the real metal; the moments lower that metal by about 40 meV per Sc atom), diamond Si and O₂ molecules.", "Our list of phases has no other structure of this formula, so none was compared.", "The gap in r²SCAN is typically 20 to 30% too narrow, by our tests."], "structure": {"cell": {"a": 9.862, "b": 9.043, "c": 5.357, "beta": 107.41}, "sites": [["Na", "4e", 0, 0.1985, 0.25], ["Sc", "4e", 0, 0.6041, 0.25], ["Si", "8f", 0.2088, 0.0872, 0.7541], ["O", "8f", 0.1186, 0.4206, 0.1467], ["O", "8f", 0.1403, 0.2482, 0.6918], ["O", "8f", 0.1496, 0.0068, 0.9777]], "relaxed_in": "r²SCAN", "before_relaxation": {"source": "a measured one from the Crystallography Open Database", "space_group": "C2/c", "cell": {"a": 9.837, "b": 9.055, "c": 5.349, "beta": 107.18}, "sites": [["Na", "4e", 0, 0.1964, 0.25], ["Sc", "4e", 0, 0.6039, 0.25], ["Si", "8f", 0.2087, 0.0871, 0.7555], ["O", "8f", 0.1182, 0.4219, 0.1458], ["O", "8f", 0.1408, 0.2477, 0.6927], ["O", "8f", 0.1497, 0.0081, 0.9812]]}}, "values": {"formation_energy_eV_per_atom": -3.161, "energy_above_hull_meV_per_atom": 0, "cohesive_energy_eV_per_atom": 6.31, "band_gap_eV": 5.64, "gap_is_direct": false, "least_direct_gap_eV": 5.81, "density_g_per_cm3": 3.21, "volume_Å3_per_atom": 11.4, "magnetic_order": "none", "dimensions_of_bonding": 3, "is_polar": false, "nearest_neighbours_Å": {"Si–O": 1.6, "Sc–O": 2.01, "Na–O": 2.4}, "neighbours": {"Na": "8 O (6 at 2.40 to 2.47 and 2 at 2.93 Å) [2 more O at 3.50 Å]", "Sc": "6 O (2 at 2.01, 2 at 2.11 and 2 at 2.19 Å) [ScO₆ octahedron, angles 81 to 97°]", "Si": "4 O (1 at 1.60, 1 at 1.63 and 2 at 1.65 Å) [SiO₄ tetrahedron, angles 106 to 116°]", "O1": "1 Si at 1.63 Å, 2 Sc at 2.11 and 2.19 Å and 1 Na at 2.47 Å", "O2": "1 Si at 1.60 Å, 1 Sc at 2.01 Å (Si–O–Sc 147°) and 1 Na at 2.40 Å", "O3": "2 Si at 1.65 Å (140° apart) and 2 Na at 2.46 and 2.93 Å"}, "shortest_distances_of_other_pairs_Å": {"Na–Si": 3.04, "Si–Si": 3.11, "Na–Sc": 3.22, "Sc–Sc": 3.27, "Sc–Si": 3.28}, "lowest_mixture_of_other_formulas": [{"formula": "Na4Sc2Si4O13", "space_group": "Pna2_1", "share_of_atoms": 0.575, "formation_energy_eV_per_atom": -3.008, "structure_is_from": "the Materials Project"}, {"formula": "Sc2Si2O7", "space_group": "C2/m", "share_of_atoms": 0.275, "formation_energy_eV_per_atom": -3.441, "structure_is_from": "the Materials Project"}, {"formula": "SiO2", "space_group": "P3_221", "share_of_atoms": 0.15, "formation_energy_eV_per_atom": -3.021, "structure_is_from": "the Materials Project"}], "energy_above_that_mixture_meV_per_atom": -32}, "measured": ["Measured at 298 K: a = 9.837 Å, b = 9.055 Å, c = 5.349 Å and β = 107.18° (Ohashi et al., Acta Crystallographica C, 1994; COD 2009802). The relaxed volume is 0.1% larger. In the measured cell, the relaxed fractional coordinates put every atom within 0.03 Å of its measured place.", "The measured refractive index is 1.715, for light polarised along b, on a single crystal (Ito and Frondel, American Mineralogist, 1968). In this crystal's measurements, a, b and c should be those of about 9.84, 9.05 and 5.35 Å. They haven't been renamed to suit the calculated cell, which may name its axes otherwise, as may the papers.", "Measured: volume 11.38 Å³/atom (diffraction).", "Measured: volume 11.38 Å³/atom (298 K, diffraction)."], "notes_on_the_results": {"notes": ["Through its 8 O, Na shares edges with 2 Na, 3 Sc and 4 Si, and corners with 4 Si. Through its 6 O, Sc shares edges with 3 Na and 2 Sc, and corners with 6 Si. Through its 4 O, Si shares edges with 2 Na, and corners with 2 Na, 3 Sc and 2 Si (Si–O–Si 140°).", "The relaxed crystal is itself among the listed phases, one from the Materials Project, and the Materials Project or the COD lists a sample in its space group.", "No moments survive from a start with parallel spins.", "The band gap is indirect, from Γ to a point near k = (0.12, 0, −0.45). The least direct gap lies at a point near k = (0.11, 0, 0.38). Here k is in the reciprocal axes of the conventional cell."]}, "run_times": {"relaxation_and_ground_state": ["r²SCAN single point, 2 runs (20 atoms): 9 s (45 k-points, spin-polarised) and 30 s (168 k-points) on 4 vCPUs.", "r²SCAN relaxation (20 atoms, 45 k-points, 5 steps): 15 s on 4 vCPUs (AMD EPYC 9R45).", "r²SCAN single point with band energies (20 atoms, 45 k-points, bands at 97 k-points): 9 s on 16 vCPUs (AMD EPYC).", "r²SCAN single point with band energies, 2 runs (20 atoms, 45 k-points): 13 s (bands at 16 k-points) and 15 s (bands at 30 k-points) on 4 vCPUs (AMD EPYC).", "Together these used 7.9 vCPU-minutes."]}}